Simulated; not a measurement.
{"formula": "GdRhCl6", "space_group": "C2", "property": "refractive index and optical absorption", "method": {"name": "r²SCAN+rVV10 by independent particles, moved to HSE06's gap, without excitons, local fields, phonons or spin–orbit coupling", "program": "dft", "known_error": "We have no test on magnets, and in our tests on 54 other crystals with direct gaps over 1.2 eV, it missed the refractive index measured below the gap by 3% on average."}, "notes": ["In a magnet one shift for all transitions is crude, and those within an ion's own shell, which colour many such crystals, are missing. Local fields would lower the index and the absorption most for light polarised perpendicular to its layers. In our tests on four layered semiconductors, that index less the one within the layers was 0.2 to 0.6 too high, so a large birefringence may be half the real one, and a small one many times too small or of the wrong sign. r²SCAN+rVV10 misplaces the f levels of Gd, so the transitions from or to them are unreliable.", "The onsets share the error of HSE06's gap. In our tests on 13 compounds of Ru, Rh or Os without moments, to which it gave under 2.3 eV, HSE06's gap was always wider than the measured one, by 0.35 eV on average.", "Coordinates of k are in the reciprocal axes of the conventional cell.", "The remaining notes are on the crystal's structure and ground state.", "The gap of a halide in r²SCAN+rVV10 is typically 25 to 35% too narrow, by our tests.", "r²SCAN+rVV10 can choose the wrong magnetic order, or give one to a crystal that really has none."], "caution": "The crystal's structure or ground state is in some doubt; see the notes after the results.", "structure": {"cell": {"a": 6.354, "b": 10.974, "c": 6.21, "beta": 109.92}, "sites": [["Gd", "2a", 0, 0, 0], ["Rh", "2a", 0, 0.3322, 0], ["Cl", "4c", 0.2218, 0.3279, 0.7636], ["Cl", "4c", 0.2238, 0.4837, 0.2427], ["Cl", "4c", 0.2329, 0.1852, 0.246]], "relaxed_in": "r²SCAN+rVV10", "starting_structure": "a calculated one from the Open Quantum Materials Database"}, "values": {"refractive_index_at_long_wavelengths": 1.97, "electronic_permittivity": 3.88, "refractive_index_at_589_nm": 2.03, "refractive_index_at_589_nm_by_polarisation": {"nearly perpendicular to the ab plane": 2.0, "at 6° from a": 2.05, "along b": 2.05}, "birefringence_at_long_wavelengths": 0.041, "birefringence_at_589_nm": 0.048, "abbe_number": 20, "onset_of_direct_absorption_at_1_per_μm_eV": 3.59, "onset_above_band_gap_eV": 0.29, "onset_of_direct_absorption_at_10_per_μm_eV": 3.76, "direct_absorption_at_589_nm_per_μm": 0, "efficiency_of_an_ideal_solar_cell_0.5_μm_thick_by_direct_absorption_percent": 0.9}, "ground_state": {"method": "r²SCAN+rVV10", "program": "dft", "energy_above_hull_meV_per_atom": 60, "magnetic_order": "ferromagnetic", "kind_of_order_is_decided_in_this_method": false}, "notes_on_the_results": {"notes": ["Every transition is moved up by 1.35 eV, which makes the least direct gap 3.43 eV, as in HSE06. The band gap in HSE06 is 3.31 eV, and without a phonon or the flip of a spin nothing is absorbed between the two.", "The transition across r²SCAN+rVV10's least direct gap, at the zone-boundary point k = (0, 1, 0.5), is forbidden or nearly so: its Kane energy 2|p|²/m is under 0.01 eV. The first transition at that point whose mean Kane energy is 1 eV or more lies 1.85 eV higher.", "The polarisations' onsets lie close together: their spread, from where one reaches 1 per μm to where all do, is 0.08 eV.", "Up to 10 eV, the mean ε₂, smoothed by 0.1 eV, has peaks of 1.3 at 3.9 eV, 4.1 at 5.8 eV, 6.2 at 6.9 eV and 1.8 at 8.2 eV.", "The remaining notes are on the crystal's structure and ground state.", "The magnetic order is undecided, since the lowest states are too close to rank with confidence."]}, "run_times": {"this_property": ["HSE06 single point with band energies (8 atoms, 36 k-points, bands at 6 k-points, spin-polarised): 19 s on 16 vCPUs (AMD EPYC).", "r²SCAN+rVV10 single point with independent-particle optics (8 atoms, 192 k-points, 97 bands, k·p interpolation between the k-points, spin-polarised): 28 s on 16 vCPUs (AMD EPYC).", "r²SCAN+rVV10 single point with independent-particle optics (8 atoms, 192 k-points, 1 k-point for the optics, 32 empty bands, spin-polarised): 38 s on 16 vCPUs (AMD EPYC).", "Together these used 23 vCPU-minutes."]}}